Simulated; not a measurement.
{"formula": "Sc2AlGe2", "space_group": "P4/mbm", "property": "Bader charges", "method": {"name": "r²SCAN, with Bader's analysis of the density", "program": "our DFT code", "known_error": "In our tests on over 100 crystals, our DFT code's and VASP's mean charges of an element differed by 0.01 e in the median, and by about 0.3 e at most, in perchlorates, where our DFT code's match a calculation with all the electrons."}, "notes": ["A Bader charge is not an oxidation state: in a salt it's usually smaller, and in an alloy it also counts how the atoms share the space.", "Our own script averages the atoms' charges, and gives any maximum of the density on a bond between two like atoms of a non-metal or metalloid to those atoms.", "Electrons between the atoms, as in an electride, count as an atom's unless the density has a maximum there."], "values": {"mean_charges_e": {"Sc": 1.46, "Al": 0.9, "Ge": -1.91}, "mean_basin_volumes_Å3": {"Sc": 11.8, "Al": 14.6, "Ge": 26.3}}, "structure": {"cell": {"a": 6.71, "c": 4.034}, "sites": [["Sc", "4g", 0.1748, 0.6748, 0], ["Al", "2b", 0, 0, 0.5], ["Ge", "4h", 0.3687, 0.8687, 0.5]], "relaxed_in": "r²SCAN", "starting_structure": "a calculated one from the Alexandria database"}, "ground_state": {"method": "r²SCAN", "program": "our DFT code", "energy_above_hull_meV_per_atom": 12, "magnetic_order": "none"}, "run_times": {"this_property": ["Our DFT code, r²SCAN single point with Bader charges (10 atoms, 504 k-points): 26 s on 4 vCPUs (AMD EPYC)."]}}